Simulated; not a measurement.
{"title": "First ligand exchange, on hydroxylated bixbyite In₂O₃(111), with 3.4 bridging OH per nm²: SnMe₄ binds at O–H and loses Me as CH₄", "sort": "first ligand exchange", "process": "Steps of this sort occur in a precursor's half-cycle of atomic layer deposition. These molecules and this surface are one of many combinations that were calculated for comparison, and need not be a working process.", "equation": "O–H* + SnMe₄ → O–SnMe₃* + CH₄", "notation": "A star marks what is bound to the surface. Me is methyl.", "surface": "hydroxylated bixbyite In₂O₃(111), with 3.4 bridging OH per nm²", "molecules": ["SnMe₄, tetramethyltin", "CH₄, methane"], "series": [{"series": "on several surfaces: SnMe₄ binds at X–H and loses Me as CH₄", "what_changes": "the surface", "here": "hydroxylated bixbyite In₂O₃(111), with 3.4 bridging OH per nm²"}, {"series": "on hydroxylated bixbyite In₂O₃(111), with 3.4 bridging OH per nm²: SnL₄ binds at O–H and loses L as HL", "what_changes": "the ligand L", "here": "Me"}], "method": {"slab": "The slab was cut from the bulk crystal, with 3 trilayers, of which the lowest is held. Water was split on it, at places that were sought with the learned potential PET-MAD and ranked in r²SCAN+rVV10. Its back has the same ending, which is held too. The cell has r²SCAN+rVV10's own lattice constants. For this record DFT relaxed all but the 49 held atoms of the slab's 138 (In₄₈H₁₂O₇₈), in a periodic cell of 14.32 by 14.32 Å at 120° (1.78 nm²) that is 27.5 Å high.", "dft": "Plane-wave PAW DFT in our DFT code, with a cutoff of 540 eV (around which the plane waves fade out), the Γ point alone, Gaussian smearing of 0.01 eV and a dipole correction. Each gas is one molecule in a box, at the same cutoff. Structures were converged on r²SCAN+rVV10's own forces, to 0.03 eV/Å unless a doubt says otherwise, by our optimiser, in which a learned potential only chooses the next point. Each energy is then a single point with a search for lower electronic states, magnetic ones included. The values in HSE06-D3(BJ), rev-vdW-DF2 and RPBE are such single points on r²SCAN+rVV10's structures, and not those methods' own minima or saddles. RPBE has no dispersion term, so can put a state that dispersion binds, as it does a large adsorbed molecule, far too high.", "search": "Paths were searched with the potential PET-MAD (PET-MAD-S 1.6, learned from r²SCAN without spin), with D3(BJ) added. From 28 choices of reacting atoms it relaxed 265 poses with the bonds half made, tried to climb from 34 of them to saddles, and drove the bonds from 20 other starts, and found 47 paths, repeats included. The choices were of these sorts: at an OH bonded to two In, with that group's own hydrogen; at an OH bonded to three In, with that group's own hydrogen; at an OH bonded to three In, with the proton of a neighbour, an OH bonded to three In; at an OH bonded to three In, with the proton of a neighbour, an OH bonded to two In; at an OH bonded to two In, with the proton of a neighbour, an OH bonded to three In; at an O atom bonded to three In, with the proton of a neighbour, an OH bonded to two In; at an OH bonded to two In, with that group's own hydrogen, from a start that also touches an O atom bonded to four In; at an OH bonded to three In, with that group's own hydrogen, from a start that also touches an OH bonded to three In; and 2 more. A second learned potential made 189 further searches for saddles and relaxed 200 poses of the adsorbed gas. 7 of the lowest paths were then tried in DFT. Each saddle has a negative curvature in DFT, and was followed down on both sides. A lower path, or another reaction altogether, may exist. Any barrier between the gas and the path's start wasn't searched for in DFT.", "zero_point_terms": "They are harmonic, from the vibrations of 16 atoms at and around the reacting bonds, with all the others held. Each is for r²SCAN+rVV10's own states, and needn't suit a method whose value is between others. None is given for a value whose free molecule isn't wholly among those atoms.", "warnings": "The optimiser's points go through the program's interface for dynamics, which can warn of a trajectory's energy whenever the search jumps to an unrelated structure. A real change of electronic state at a given structure shows against its single point, and is then listed as a doubt."}, "known_errors": ["This sort of step missed our check against measurements. Against 4 measured apparent activation energies, of silanes with silica's OH and of water with Al–CH₃, with zero-point terms added, r²SCAN+rVV10 was off by 0.27 eV on average (31% of their mean size), and too low in 2. On the same structures the error was 0.26 eV (30%) in HSE06-D3(BJ), 0.28 eV (33%) in rev-vdW-DF2, 0.48 eV (56%) in RPBE. Of 5 differences over 0.3 eV between those cases, r²SCAN+rVV10 had the right sign in 3, and was off by 0.45 eV (55%) on average. One reference was measured in supercritical CO₂, and one is our slope through two measured rates. No barrier of a metal precursor, or on a nitride, was checked. As a rough test of energies, one molecule's ligand exchanges in r²SCAN+rVV10 released this share of a whole cycle's measured heat, which includes the film's condensation: 72% for Al₂O₃.", "In 97 random steps of this kind, searched with one potential, a second search with twice the tries found a path more than 0.1 eV lower, or one with no barrier, in 16, where barriers averaged 0.9 eV. Three slower ones hadn't ended, and neither search can find a mechanism that wasn't among its routes.", "On our structures, mostly of non-metals, VASP's single points repeated 133 of r²SCAN+rVV10's barriers to 0.008 eV on average (1% of their mean size), and 159 reaction energies to 0.012 eV (1%). A finer k-mesh moved such values by under 0.01 eV on average (under 1%), and by 0.17 eV at most.", "Energies are electronic ones, extrapolated to no smearing, with no zero-point, thermal or entropy terms and no spin–orbit coupling. They hold for this slab and coverage, and the slab's size wasn't varied for this case."], "reacting_bonds": {"site_and_mechanism": "at an OH bonded to two In, with the proton of a neighbour, an OH bonded to three In", "bonds_to_form": ["H134–C144", "Sn139–O130"], "bonds_to_break": ["O128–H134", "Sn139–C144"]}, "outcome": "Two saddles were found on the path.", "values": [{"quantity": "barrier", "definition": "The energy of saddle 1 less that of the adsorbed complex. It's the path's largest rise from a minimum to a later saddle. The path itself starts 0.08 eV above the latter, and no barrier between those two was calculated.", "eV": {"r²SCAN+rVV10": 0.98, "HSE06-D3(BJ)": 1.06, "rev-vdW-DF2": 1.14, "RPBE": 1.49}, "agreement": "The slab's 3 methods with dispersion span 0.16 eV, or 16% of r²SCAN+rVV10's value.", "zero_point_term_to_add_eV": {"r²SCAN+rVV10": 0.01}}, {"quantity": "saddle's energy from the gas", "definition": "The energy of saddle 1 less that of the reactants apart. It's negative where the saddle lies below the gas's level.", "eV": {"r²SCAN+rVV10": 0.24, "HSE06-D3(BJ)": 0.23, "rev-vdW-DF2": 0.59, "RPBE": 1.85}, "agreement": "The slab's 3 methods with dispersion agree on the sign, and span 0.36 eV, or 150% of r²SCAN+rVV10's value. RPBE, without dispersion, has the same sign as r²SCAN+rVV10."}, {"quantity": "reverse barrier", "definition": "The energy of saddle 1 less that of the path's end. It's the largest such rise on the way back from the path's end.", "eV": {"r²SCAN+rVV10": 1.28, "HSE06-D3(BJ)": 1.32, "rev-vdW-DF2": 1.44, "RPBE": 1.57}, "agreement": "The slab's 3 methods with dispersion span 0.16 eV, or 12% of r²SCAN+rVV10's value.", "zero_point_term_to_add_eV": {"r²SCAN+rVV10": -0.01}}, {"quantity": "largest rise", "definition": "Each method's own largest rise from one state to a later one, between the reactants and the products, among the states that it calculated. In r²SCAN+rVV10 it's from the adsorbed complex to saddle 1.", "eV": {"r²SCAN+rVV10": 0.98, "HSE06-D3(BJ)": 1.06, "rev-vdW-DF2": 1.14, "RPBE": 1.85}, "agreement": "The slab's 3 methods with dispersion span 0.16 eV, or 16% of r²SCAN+rVV10's value.", "zero_point_term_to_add_eV": {"r²SCAN+rVV10": 0.01}}, {"quantity": "adsorption energy", "definition": "The energy of the adsorbed complex less that of the reactants apart. It's negative where the gas binds, before it reacts. Only places near the reacting sites were searched.", "eV": {"r²SCAN+rVV10": -0.74, "HSE06-D3(BJ)": -0.83, "rev-vdW-DF2": -0.56, "RPBE": 0.37}, "agreement": "The slab's 3 methods with dispersion agree on the sign, and span 0.27 eV, or 36% of r²SCAN+rVV10's value. RPBE, without dispersion, has the opposite sign to r²SCAN+rVV10."}, {"quantity": "reaction energy", "definition": "The energy of the products apart less that of the reactants apart. It's negative where the step releases energy. The surface after was relaxed from this path's end, and may not be in its lowest form.", "eV": {"r²SCAN+rVV10": -0.78, "HSE06-D3(BJ)": -0.82, "rev-vdW-DF2": -0.67, "RPBE": 0.0}, "agreement": "The slab's 3 methods with dispersion agree on the sign, and span 0.15 eV, or 19% of r²SCAN+rVV10's value."}, {"quantity": "reaction energy to the lowest product found", "definition": "The same equation's energy, to the lowest product of a separate search over sites and conformers, which a learned potential proposed and DFT relaxed. No path to that product was calculated. This case's series take this value. Its route or site, before it relaxed: at an OH bonded to three In, with the proton of a neighbour, an OH bonded to two In. In it O128 is bonded to Sn139, In108, In115 and In105; O130 is bonded to H134, In115 and In109; H134 is bonded to O130; Sn139 is bonded to O128, C152, C144 and C148.", "eV": {"r²SCAN+rVV10": -1.25, "HSE06-D3(BJ)": -1.28, "rev-vdW-DF2": -1.14, "RPBE": -0.42}, "agreement": "The slab's 3 methods with dispersion agree on the sign, and span 0.14 eV, or 11% of r²SCAN+rVV10's value. RPBE, without dispersion, has the same sign as r²SCAN+rVV10."}, {"quantity": "reaction energy before anything leaves", "definition": "The energy of the path's end less that of the reactants apart.", "eV": {"r²SCAN+rVV10": -1.04, "HSE06-D3(BJ)": -1.09, "rev-vdW-DF2": -0.85, "RPBE": 0.28}, "agreement": "The slab's 3 methods with dispersion agree on the sign, and span 0.24 eV, or 23% of r²SCAN+rVV10's value. RPBE, without dispersion, has the opposite sign to r²SCAN+rVV10."}, {"quantity": "desorption energy of what leaves", "definition": "The energy of the products apart less that of the path's end. It includes the surface's relaxation afterwards, and no barrier to it was searched for.", "eV": {"r²SCAN+rVV10": 0.26, "HSE06-D3(BJ)": 0.27, "rev-vdW-DF2": 0.18, "RPBE": -0.28}, "agreement": "The slab's 3 methods with dispersion agree on the sign, and span 0.09 eV, or 35% of r²SCAN+rVV10's value. RPBE, without dispersion, has the opposite sign to r²SCAN+rVV10.", "zero_point_term_to_add_eV": {"r²SCAN+rVV10": -0.05}}], "notes": ["Where two minima follow each other on the path, the saddle between them wasn't located. They can differ in conformation or in bonding.", "No rate is given, since the barrier or the vibrations that were calculated don't support one."], "states": {"about": "All of these are r²SCAN+rVV10's, unless a key names another method. An atom's number is its place in the cell, and a bonded neighbour is any atom within about 1.3 times the sum of the covalent radii, which at a saddle can be a mere contact. Energies count from the surface before the step, with any arriving gas far away. An imaginary wavenumber is from DFT's curvature along a direction that the optimiser's model gave, so its size is a lower limit. Stiff vibrations are the harmonic ones above 1300 cm⁻¹, of the atoms around the reacting bonds alone. A slab's gap and edges are those of the whole thin slab at its k-points, surface states and underside included, so they aren't the material's own. Where a molecule has no bound empty level, its LUMO is a state of its box. The dipole is the whole cell's, and is positive where its positive end is on top.", "in_order": [{"state": "the surface before the step", "is": "a minimum", "lengths_Å": {"O128–H134": 0.96}, "stiff_vibrations_per_cm": [3813, 3833], "bonded_neighbours_Å": {"O128": "H134 0.96, In108 2.28, In115 2.31, In105 2.43", "O130": "H138 0.96, In115 2.25, In109 2.29", "H134": "O128 0.96"}, "bader_charges_e": {"O128": -1.26, "O130": -1.25, "H134": 0.57}, "gap_eV": {"r²SCAN+rVV10": 1.77, "HSE06-D3(BJ)": 2.74}, "band_edges_from_the_vacuum_eV": {"r²SCAN+rVV10": {"highest_filled": -5.77, "lowest_empty": -4.0}, "HSE06-D3(BJ)": {"highest_filled": -6.43, "lowest_empty": -3.69}}, "dipole_e_Å": 0.02}, {"state": "the arriving gas", "is": "a molecule of SnC₄H₁₂", "lengths_Å": {"Sn139–C144": 2.15}, "stiff_vibrations_per_cm": [1457, 1458, 3040, 3125, 3126], "bonded_neighbours_Å": {"Sn139": "C152 2.15, C148 2.15, C144 2.15, C140 2.15", "C144": "H145 1.09, H147 1.09, H146 1.09, Sn139 2.15"}, "bader_charges_e": {"Sn139": 1.61, "C144": -0.39}, "homo_lumo_gap_eV": {"r²SCAN+rVV10": 6.36, "HSE06-D3(BJ)": 6.59}}, {"state": "the adsorbed complex", "is": "a minimum off the path, the lowest that was found with the gas whole, which may lie at another site", "energy_eV": -0.74, "lengths_Å": {"Sn139–C144": 2.15, "H150–In102": 2.82, "C148–In102": 3.29}, "stiff_vibrations_per_cm": [1461, 1465, 3018, 3104, 3109, 3811, 3830], "bonded_neighbours_Å": {"In102": "O100 2.07, O118 2.10, O78 2.19, O99 2.20, O98 2.22", "Sn139": "C144 2.15, C152 2.16, C140 2.16, C148 2.16", "C144": "H147 1.09, H146 1.09, H145 1.09, Sn139 2.15", "C148": "H151 1.09, H149 1.09, H150 1.10, Sn139 2.16", "H150": "C148 1.10"}, "bader_charges_e": {"In102": 1.9, "Sn139": 1.63, "C144": -0.41, "C148": -0.42, "H150": -0.01, "sum over the atoms from the gas": 0.0}, "gap_eV": {"r²SCAN+rVV10": 1.79, "HSE06-D3(BJ)": 2.76}, "dipole_e_Å": -0.02}, {"state": "the path's start", "is": "a minimum", "energy_eV": -0.66, "lengths_Å": {"H134–C144": 3.38, "Sn139–O130": 3.94, "O128–H134": 0.96, "Sn139–C144": 2.16}}, {"state": "saddle 1", "is": "a saddle", "energy_eV": 0.24, "lengths_Å": {"H134–C144": 2.98, "Sn139–O130": 2.17, "O128–H134": 0.96, "Sn139–C144": 2.34}, "angles_deg": {"O128–H134–C144": 91, "Sn139–C144–H134": 144, "C144–Sn139–O130": 72}, "imaginary_wavenumber_per_cm": 36, "stiff_vibrations_per_cm": [1410, 1423, 3039, 3177, 3209, 3763, 3818], "bonded_neighbours_Å": {"O128": "H134 0.96, In108 2.20, In115 2.33, In105 2.41", "O130": "H138 0.97, Sn139 2.17, In109 2.17", "H134": "O128 0.96", "Sn139": "C148 2.17, C152 2.19, C140 2.20, C144 2.34, O130 2.17", "C144": "H145 1.08, H147 1.09, H146 1.09, Sn139 2.34, In115 2.62"}, "bader_charges_e": {"O128": -1.26, "O130": -1.23, "H134": 0.57, "Sn139": 1.82, "C144": -0.44}, "gap_eV": {"r²SCAN+rVV10": 0.72, "HSE06-D3(BJ)": 1.4}, "dipole_e_Å": -0.29, "other_bonds_since_the_reactants": "In115–C144 formed, and In115–O130 parted"}, {"state": "intermediate 1", "is": "a minimum", "energy_eV": -0.46, "lengths_Å": {"H134–C144": 2.75, "Sn139–O130": 2.03, "O128–H134": 0.96, "Sn139–C144": 3.66}, "other_bonds_since_the_reactants": "In115–C144 formed, and In115–O130 parted"}, {"state": "intermediate 2", "is": "a minimum", "energy_eV": -0.77, "lengths_Å": {"H134–C144": 2.52, "Sn139–O130": 2.04, "O128–H134": 0.96, "Sn139–C144": 4.57}, "stiff_vibrations_per_cm": [1453, 1462, 3008, 3084, 3152, 3462, 3845], "bonded_neighbours_Å": {"O128": "H134 0.96, In108 2.16, In105 2.23, In115 2.59", "O130": "H138 0.98, Sn139 2.04, In109 2.23", "H134": "O128 0.96", "Sn139": "O130 2.04, C140 2.14, C152 2.14, C148 2.15", "C144": "H146 1.09, H145 1.09, H147 1.09, In115 2.19"}, "bader_charges_e": {"O128": -1.27, "O130": -1.26, "H134": 0.58, "Sn139": 1.83, "C144": -0.37}, "gap_eV": {"r²SCAN+rVV10": 1.46, "HSE06-D3(BJ)": 2.24}, "dipole_e_Å": 0.06, "other_bonds_since_the_reactants": "In115–C144 formed, and In115–O130 parted"}, {"state": "saddle 2", "is": "a saddle", "energy_eV": 0.07, "lengths_Å": {"H134–C144": 1.39, "Sn139–O130": 2.04, "O128–H134": 1.24, "Sn139–C144": 4.63}, "angles_deg": {"O128–H134–C144": 174, "Sn139–C144–H134": 154, "C144–Sn139–O130": 40}, "imaginary_wavenumber_per_cm": 1327, "stiff_vibrations_per_cm": [1445, 1501, 1556, 3002, 3067, 3108, 3442], "bonded_neighbours_Å": {"O128": "H134 1.24, In108 2.12, In105 2.18, In115 2.40", "O130": "H138 0.98, Sn139 2.04, In109 2.23", "H134": "O128 1.24, C144 1.39, In115 2.10", "Sn139": "O130 2.04, C140 2.14, C152 2.14, C148 2.15", "C144": "H145 1.09, H147 1.09, H146 1.10, H134 1.39, In115 2.46"}, "bader_charges_e": {"O128": -1.27, "O130": -1.26, "H134": 0.44, "Sn139": 1.82, "C144": -0.44}, "gap_eV": {"r²SCAN+rVV10": 1.41, "HSE06-D3(BJ)": 2.21}, "dipole_e_Å": 0.01, "other_bonds_since_the_reactants": "In115–C144 formed, and In115–O130 parted"}, {"state": "the path's end", "is": "a minimum", "energy_eV": -1.04, "lengths_Å": {"H134–C144": 1.09, "Sn139–O130": 2.05, "O128–H134": 2.44, "Sn139–C144": 4.01}, "bonded_neighbours_Å": {"O128": "In115 2.13, In108 2.13, In105 2.21", "O130": "H138 0.98, Sn139 2.05, In109 2.24", "H134": "C144 1.09", "Sn139": "O130 2.05, C140 2.14, C152 2.14, C148 2.15", "C144": "H145 1.09, H147 1.09, H134 1.09, H146 1.09"}, "bader_charges_e": {"O128": -1.25, "O130": -1.26, "H134": 0.04, "Sn139": 1.82, "C144": -0.03}, "gap_eV": {"r²SCAN+rVV10": 1.73, "HSE06-D3(BJ)": 2.71}, "dipole_e_Å": 0.02, "other_bonds_since_the_reactants": "In115–O130 parted"}, {"state": "the surface after the step", "is": "a minimum", "lengths_Å": {"Sn139–O130": 2.06}, "stiff_vibrations_per_cm": [3593], "bonded_neighbours_Å": {"O128": "In115 2.12, In108 2.13, In105 2.20", "O130": "H138 0.97, Sn139 2.06, In109 2.23", "Sn139": "O130 2.06, C140 2.14, C152 2.14, C148 2.15"}, "bader_charges_e": {"O128": -1.25, "O130": -1.25, "Sn139": 1.81}, "gap_eV": {"r²SCAN+rVV10": 1.72, "HSE06-D3(BJ)": 2.7}, "band_edges_from_the_vacuum_eV": {"r²SCAN+rVV10": {"highest_filled": -5.68, "lowest_empty": -3.96}, "HSE06-D3(BJ)": {"highest_filled": -6.37, "lowest_empty": -3.67}}, "dipole_e_Å": 0.02, "other_bonds_since_the_reactants": "In115–O130 parted"}, {"state": "the leaving gas", "is": "a molecule of CH₄", "lengths_Å": {"H134–C144": 1.09}, "bonded_neighbours_Å": {"H134": "C144 1.09", "C144": "H147 1.09, H145 1.09, H146 1.09, H134 1.09"}, "bader_charges_e": {"H134": -0.01, "C144": 0.02}, "homo_lumo_gap_eV": {"r²SCAN+rVV10": 9.74, "HSE06-D3(BJ)": 10.18}}]}, "structures": {"about": "Positions in Å of the reacting groups and the atoms that hold them, with the vacuum along +z. The slab is periodic in its plane, so two bonded atoms may be printed a cell apart. The minima and saddles are r²SCAN+rVV10's.", "the path's start": "In105 5.36 9.41 14.11; In108 7.16 12.41 14.22; In109 0.17 12.41 14.32; In115 3.67 12.58 14.46; O128 5.45 11.46 15.41; O130 1.91 11.94 15.71; H134 5.50 11.32 16.36; H138 1.83 12.20 16.63; Sn139 0.99 9.00 18.17; C140 -0.19 10.80 18.23; H141 -0.55 11.05 17.23; H142 0.39 11.63 18.62; H143 -1.05 10.65 18.88; C144 3.06 9.43 17.76; H145 3.60 8.54 17.43; H146 3.53 9.82 18.67; H147 3.12 10.19 16.97; C148 0.85 7.95 20.05; H149 1.23 8.57 20.86; H150 -0.19 7.70 20.26; H151 1.44 7.03 20.01; C152 0.13 7.70 16.66; H153 -0.86 7.37 16.98; H154 0.02 8.27 15.73; H155 0.77 6.84 16.49", "saddle 1": "In105 5.38 9.41 14.09; In108 7.20 12.40 14.18; In109 -0.02 12.49 14.36; In115 3.80 12.59 14.46; O128 5.61 11.44 15.36; O130 0.17 12.28 16.51; H134 5.65 11.37 16.32; H138 -0.76 12.43 16.74; Sn139 0.84 10.60 17.71; C140 -1.28 10.46 18.27; H141 -1.90 10.33 17.38; H142 -1.61 11.36 18.80; H143 -1.42 9.60 18.93; C144 2.68 11.41 16.51; H145 3.53 10.76 16.67; H146 2.75 12.43 16.89; H147 2.19 11.29 15.55; C148 1.79 10.94 19.63; H149 1.82 12.02 19.82; H150 1.22 10.46 20.43; H151 2.81 10.56 19.62; C152 1.03 8.56 16.93; H153 0.72 7.86 17.70; H154 0.34 8.44 16.09; H155 2.05 8.30 16.62", "saddle 2": "In105 5.39 9.48 14.18; In108 7.16 12.35 14.23; In109 -0.02 12.44 14.27; In115 3.81 12.62 14.41; O128 5.63 11.33 15.30; O130 0.26 12.51 16.48; H134 4.68 11.61 16.04; H138 0.05 13.47 16.43; Sn139 -0.99 11.42 17.67; C140 -2.95 12.27 17.78; H141 -3.07 13.04 17.01; H142 -3.13 12.69 18.77; H143 -3.66 11.46 17.60; C144 3.52 11.90 16.74; H145 3.94 12.48 17.56; H146 2.53 12.33 16.55; H147 3.34 10.87 17.07; C148 0.09 11.68 19.51; H149 0.13 12.74 19.77; H150 -0.39 11.14 20.32; H151 1.11 11.31 19.38; C152 -0.83 9.40 17.00; H153 -1.79 9.03 16.64; H154 -0.09 9.36 16.20; H155 -0.50 8.75 17.81", "the path's end": "In105 5.37 9.53 14.20; In108 7.13 12.36 14.25; In109 0.01 12.43 14.29; In115 3.90 12.60 14.32; O128 5.46 11.47 15.23; O130 0.31 12.47 16.50; H134 3.80 10.68 16.83; H138 0.11 13.43 16.47; Sn139 -1.01 11.42 17.66; C140 -2.96 12.29 17.74; H141 -3.07 13.05 16.97; H142 -3.14 12.71 18.73; H143 -3.66 11.48 17.56; C144 2.80 10.31 17.05; H145 2.46 10.69 18.01; H146 2.10 10.67 16.28; H147 2.82 9.22 17.06; C148 -0.06 11.69 19.58; H149 0.17 12.74 19.72; H150 -0.74 11.37 20.37; H151 0.86 11.11 19.65; C152 -0.84 9.39 17.01; H153 -1.82 9.01 16.68; H154 -0.12 9.35 16.19; H155 -0.48 8.75 17.82"}, "run_times": ["search for the step's paths with the learned potential PET-MAD and D3(BJ) (155 atoms): 12,979 s on 16 vCPUs (AMD EPYC).", "first guesses at the step's saddles with the learned potential PET-MAD and D3(BJ) (155 atoms): 663 s on 16 vCPUs (AMD EPYC).", "searches for saddles and their ends with a learned potential, and not DFT, 3 runs (155 atoms): 33 to 359 s each on one shared H100.", "turning groups about their bonds, with no energies: 3 s on 4 vCPUs (AMD EPYC).", "relaxations with a learned potential, and not DFT, 2 runs (150 to 155 atoms): 36 to 47 s each on one shared H100.", "checks of the proposed structures with the learned potential PET-MAD and D3(BJ), 2 runs (155 atoms): 56 to 269 s each on 8 vCPUs (Intel Xeon).", "r²SCAN+rVV10 relaxation in our DFT code, with the learned potential PET-MAD choosing the steps, 10 runs (138 to 155 atoms): 72 to 335 s each on 16 vCPUs (AMD EPYC, Intel Xeon).", "r²SCAN+rVV10 single point in our DFT code, with a search for lower electronic states, 16 runs (138 to 155 atoms): 74 to 397 s each on 16 vCPUs (AMD EPYC, Intel Xeon, Intel Xeon 6975P-C).", "r²SCAN+rVV10 relaxation of a molecule in our DFT code, with the learned potential PET-MAD choosing the steps, 3 runs (5 to 17 atoms): 15 to 19 s each on 8 vCPUs (AMD EPYC).", "r²SCAN+rVV10 single point of a molecule in our DFT code, with a search for lower electronic states, 3 runs (5 to 17 atoms): 17 to 33 s each on 8 vCPUs (AMD EPYC).", "r²SCAN+rVV10 search for saddles and their ends in our DFT code, with the learned potential PET-MAD choosing the steps, 3 runs (155 atoms): 1,468 to 3,061 s each on 16 vCPUs (AMD EPYC, Intel Xeon).", "search for the lowest product with the learned potential PET-MAD and D3(BJ) (155 atoms): 1,616 s on 16 vCPUs (AMD EPYC).", "rev-vdW-DF2 single point in our DFT code, with a search for lower electronic states, 2 runs (138 to 150 atoms): 68 to 147 s each on 16 vCPUs (AMD EPYC).", "RPBE single point in our DFT code, with a search for lower electronic states, 2 runs (138 to 150 atoms): 53 to 68 s each on 16 vCPUs (AMD EPYC).", "HSE06-D3(BJ) single point in our DFT code, with a search for lower electronic states (150 atoms): 22 s on one H100.", "ωB97M-V single point in our DFT code, with a search for lower electronic states (150 atoms): 42 s on one H100.", "rev-vdW-DF2 single point of a molecule in our DFT code, with a search for lower electronic states, 2 runs (5 to 17 atoms): 29 to 75 s each on 8 vCPUs (Intel Xeon).", "RPBE single point of a molecule in our DFT code, with a search for lower electronic states, 2 runs (5 to 17 atoms): 10 to 31 s each on 8 vCPUs (Intel Xeon).", "HSE06-D3(BJ) single point of a molecule in our DFT code, with a search for lower electronic states, 2 runs (5 to 17 atoms): 17 to 87 s each on 8 vCPUs (Intel Xeon).", "HSE06-D3(BJ) single point in our DFT code, with a search for lower electronic states (138 atoms): 20 s on one H200.", "rev-vdW-DF2 single points on 6 structures in our DFT code, with a search for lower electronic states (155 atoms): 398 s on 16 vCPUs (AMD EPYC).", "RPBE single points on 6 structures in our DFT code, with a search for lower electronic states (155 atoms): 702 s on 16 vCPUs (Intel Xeon).", "HSE06-D3(BJ) single points on 6 structures in our DFT code, with a search for lower electronic states (155 atoms): 134 s on one H100.", "r²SCAN+rVV10 force constants by finite differences in our DFT code, 7 runs (138 to 155 atoms): 649 to 3,336 s each on 16 vCPUs (AMD EPYC, Intel Xeon).", "r²SCAN+rVV10 force constants by finite differences in our DFT code, 2 runs (5 to 17 atoms): 135 to 524 s each on 8 vCPUs (Intel Xeon)."]}